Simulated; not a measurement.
{"formula": "ReO2F3", "space_group": "P2_1/c", "property": "Seebeck coefficient against doping and temperature", "of": {"carriers": "holes"}, "method": {"name": "Boltzmann equation at a constant relaxation time, on HSE06's bands with spin–orbit coupling, as our own script fitted them to its levels and r²SCAN's", "program": "The DFT code and BoltzTraP2 26.3.1", "known_error": "In our only tests with gaps over 1 eV in r²SCAN, on three oxides and TiCoSb, whose gaps reach 2.2 eV, it fell short of all 14 measured coefficients, typically by a third. Our checks add no k-points between the lines that a note describes, so a value can occasionally be off by several times what they show, above all where many bands cross near an edge, as in a supercell."}, "notes": ["Each mass is that of one parabolic band with as many holes and the same conductivity or Seebeck coefficient.", "The values without an axis are for grains of all orientations side by side. In so low a symmetry the axes are the conductivity's principal ones, which are found anew at each doping and temperature.", "While one sign of carrier conducts, the coefficient depends on how the relaxation time changes with energy, and not on its length. The second set of values has scattering in proportion to the density of states, which in doped crystals missed measurements by more, nearly always falling short, and sometimes had the wrong sign.", "Doping only moves the Fermi level in the static crystal's bands, which is crude at 10²¹ per cm³. Phonon drag and polarons are left out, and whether the crystal can be so doped or so heated isn't calculated.", "The remaining notes are on the crystal's structure and ground state.", "The gap of a halide in r²SCAN+rVV10 is typically 25 to 35% too narrow, by our tests.", "With spin–orbit coupling a gap in r²SCAN+rVV10 is usually too narrow, so it needn't be nearer the real one than the gap without."], "caution": "Some of these results are doubtful; see the notes after them.", "structure": {"cell": {"a": 5.363, "b": 4.817, "c": 12.336, "beta": 99.04}, "sites": [["Re", "4e", 0.1813, 0.2208, 0.3682], ["O", "4e", 0.2444, 0.0882, 0.9826], ["O", "4e", 0.3432, 0.5716, 0.9024], ["F", "4e", 0.0445, 0.0408, 0.2125], ["F", "4e", 0.1332, 0.6002, 0.1098], ["F", "4e", 0.4038, 0.1199, 0.7883]], "relaxed_in": "r²SCAN+rVV10", "starting_structure": "a calculated one from the Materials Project"}, "values": {"net_doping_per_cm3": [1e+18, 1e+19, 1e+20, 1e+21], "seebeck_coefficient_microvolt_per_K": {"300 K": [813, 615, 417, 220], "600 K": [870, 672, 473, 275], "900 K": [885, 686, 488, 288]}, "seebeck_coefficient_with_scattering_by_density_of_states_microvolt_per_K": {"300 K": [800, 602, 405, 215], "600 K": [883, 684, 486, 289], "900 K": [896, 697, 499, 299]}, "seebeck_coefficient_by_axis_microvolt_per_K": {"best conducting": {"300 K": [836, 637, 439, 244], "600 K": [885, 687, 488, 289], "900 K": [893, 694, 496, 295]}, "second": {"300 K": [814, 616, 418, 221], "600 K": [874, 676, 477, 279], "900 K": [889, 691, 492, 292]}, "third": {"300 K": [783, 584, 386, 186], "600 K": [833, 634, 436, 237], "900 K": [856, 657, 459, 259]}}, "conductivity_over_relaxation_time_1e18_per_ohm_m_s": {"300 K": [0.00094, 0.0094, 0.093, 0.85], "600 K": [0.00063, 0.0063, 0.062, 0.6], "900 K": [0.00051, 0.0051, 0.051, 0.49]}, "conductivity_over_relaxation_time_by_axis_1e18_per_ohm_m_s": {"best conducting": {"300 K": [0.001, 0.01, 0.1, 0.98], "600 K": [0.00082, 0.0082, 0.082, 0.8], "900 K": [0.0007, 0.007, 0.07, 0.69]}, "second": {"300 K": [0.00097, 0.0097, 0.096, 0.88], "600 K": [0.00066, 0.0066, 0.066, 0.63], "900 K": [0.00055, 0.0055, 0.054, 0.53]}, "third": {"300 K": [0.0008, 0.008, 0.079, 0.69], "600 K": [0.0004, 0.004, 0.04, 0.37], "900 K": [0.00028, 0.0028, 0.028, 0.26]}}, "fermi_level_below_the_valence_band_top_eV": {"300 K": [-0.2, -0.14, -0.08, -0.02], "600 K": [-0.44, -0.32, -0.2, -0.08], "900 K": [-0.69, -0.52, -0.34, -0.15]}, "conductivity_mass_in_electron_masses": {"300 K": [30, 30, 30, 33], "600 K": [45, 45, 45, 47], "900 K": [55, 55, 56, 57]}, "seebeck_mass_in_electron_masses": {"300 K": [12, 12, 12, 11], "600 K": [9.2, 9.2, 9.2, 9.0], "900 K": [6.9, 6.9, 6.9, 6.6]}, "highest_power_factor_over_relaxation_time_1e10_W_per_m_K2_s": {"300 K": 4.1, "600 K": 4.5, "900 K": 4.1}, "doping_at_that_power_factor_per_cm3": {"300 K": 1e+21, "600 K": 1e+21, "900 K": 1e+21}, "seebeck_coefficient_at_that_power_factor_microvolt_per_K": {"300 K": 220, "600 K": 275, "900 K": 288}, "gap_of_these_bands_eV": 5.14}, "ground_state": {"method": "r²SCAN+rVV10", "program": "dft", "energy_above_hull_meV_per_atom": 0, "magnetic_order": "none"}, "notes_on_the_results": {"notes": ["The holes are so heavy that they may hop rather than move in bands, which the calculation assumes.", "The bands are r²SCAN's, corrected by a fit to HSE06's own levels at 36 k-points. Near the edges the fit misses a point that is left out of it by about 1 meV, on average.", "The bands have a gap of 5.14 eV.", "The sums count the calculated bands' states within 1.2 eV of the band edges, with BoltzTraP2's limit on the Fermi function's argument (fd._FD_XMAX) set to 60. For the second set, our script finds the mean squared velocity at each energy in bins of 0.005 meV, on up to eight randomly shifted k-meshes.", "BoltzTraP2 interpolated the bands from 582 k-points that symmetry leaves distinct, and misses further points near the edges by about 2 meV. The crystal's lattice planes lie up to 12.2 Å apart, so each k-point near a band edge was put on a line of 16 across the zone, at right angles to those planes. As a check, the sums were repeated with lines of half as many, and with a Fourier series that is smoother from one line to the next, each time with other random shifts. That changes the given tables of Seebeck coefficients and conductivities by 2% or less, with a coefficient's size taken as at least 86 μV/K and at most 500.", "The highest power factor is sought among the dopings of 10¹⁷ to 10²¹ per cm³ that give the coefficient the carriers' own sign, and leave the Fermi level within 0.5 eV of the gap. At 300, 600 and 900 K it is still rising at one of those limits."]}, "run_times": {"this_property": ["r²SCAN single point (24 atoms, 32 k-points): 14 s on 4 vCPUs (AMD EPYC).", "r²SCAN single point (24 atoms, 120 k-points): 15 s on 16 vCPUs (AMD EPYC).", "r²SCAN single point with band energies, 2 runs (24 atoms, 32 k-points): 10 s (bands at 53 k-points) and 14 s (bands at 95 k-points) on 16 vCPUs (AMD EPYC).", "r²SCAN single point with band energies (24 atoms, 32 k-points, bands at 15 k-points): 19 s on 4 vCPUs (AMD EPYC).", "r²SCAN+SOC single point with band energies, 4 runs (24 atoms, 32 k-points): from 13 s (bands at 8 k-points) to 35 s (bands at 40 k-points) on 16 vCPUs (AMD EPYC), summing to 92 s.", "Gaussian-process model of a hybrid's correction to the bands, 3 runs: 1 to 2 s each on 4 vCPUs (AMD EPYC), summing to 4 s.", "HSE06+SOC single point with band energies, 3 runs (24 atoms, 12 k-points, light settings): from 47 s (bands at 12 k-points) to 61 s (bands at 9 k-points) on 32 vCPUs (AMD EPYC), summing to 2.8 min.", "r²SCAN+SOC single point with band energies, 8 runs (24 atoms, 32 k-points): from 35 s (bands at 69 k-points) to 1.8 min (bands at 68 k-points) on 16 vCPUs (Intel Xeon), summing to 8.6 min.", "BoltzTraP2, band interpolation and Boltzmann transport, 3 runs (24 atoms, 24 bands): from 68 s (294 irreducible k-points) to 89 s (582 irreducible k-points) on 4 vCPUs (AMD EPYC), summing to 3.9 min.", "Together these used 4.7 vCPU-hours."]}}